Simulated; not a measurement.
{"formula": "Sc3HfN4", "space_group": "Cmmm", "property": "relaxed structure and formation energy", "method": {"name": "r²SCAN", "program": "dft", "known_error": "On compounds other than oxides and halides in our tests, it missed measured formation enthalpies by 0.06 eV per atom and volumes by 1.6% on average. Its competing phases and elements may have used one too. Put on one zero, their energies agreed within 0.13 meV per atom in nine of ten, but about one magnetic run in fifty ended in another state."}, "notes": ["A learned potential took the relaxation's first steps, and DFT finished it. No distortion of lower symmetry was looked for, except any that an order of spins or orbitals brings, so the crystal may be unstable against one.", "The values with spin–orbit coupling rest on a further run, with no atom moved. All the others leave it out.", "The hull is built from a list of measured and predicted phases of these elements, in the same method. Most of those were relaxed by a learned potential and then loosely by DFT, which in a few left the potential's cell as it was.", "In our tests the cohesive energies of 22 transition metals missed by 0.4 eV per atom on average, and a compound carries its elements' errors in proportion.", "The states at the Fermi level are averaged over about 0.1 eV.", "A label such as Sc1 counts that element's sites, in the structure's order.", "The formation energy is relative to hcp Sc (ferromagnetic in r²SCAN, unlike the real metal; the moments lower it by about 40 meV per atom), hcp Hf and N₂ molecules.", "Our list of phases has no other structure of this formula, so none was compared."], "values": {"formation_energy_eV_per_atom": -2.183, "energy_above_hull_meV_per_atom": 0, "cohesive_energy_eV_per_atom": 6.88, "band_gap_eV": 0.0, "states_at_fermi_level_per_eV_per_atom": 0.15, "unenhanced_sommerfeld_coefficient_mJ_per_K2_per_mol_of_atoms": 0.34, "density_g_per_cm3": 6.73, "volume_Å3_per_atom": 11.4, "magnetic_order": "none", "formation_energy_with_spin_orbit_eV_per_atom": -2.182, "band_gap_with_spin_orbit_eV": 0.0, "states_at_fermi_level_with_spin_orbit_per_eV_per_atom": 0.15, "dimensions_of_bonding": 3, "is_polar": false, "nearest_neighbours_Å": {"Hf–N": 2.22, "Sc–N": 2.25}, "neighbours": {"Sc1": "6 N at 2.27 Å, 10 Sc at 3.18 Å and 2 Hf at 3.18 Å [ScN₆ octahedron]", "Sc2": "6 N at 2.25 Å, 4 Hf at 3.18 Å and 8 Sc at 3.18 Å [ScN₆ octahedron]", "Hf": "6 N (2 at 2.22 and 4 at 2.23 Å), 10 Sc at 3.18 Å and 2 Hf at 3.18 Å [HfN₆ octahedron]", "N1": "2 Hf at 2.23 Å and 4 Sc (2 at 2.25 and 2 at 2.27 Å)", "N2": "1 Hf at 2.22 Å and 5 Sc (4 at 2.25 and 1 at 2.27 Å)"}, "lowest_mixture_of_other_formulas": [{"formula": "Sc5HfN6", "space_group": "C2/m", "share_of_atoms": 0.6, "formation_energy_eV_per_atom": -2.196, "structure_is_from": "Alexandria"}, {"formula": "Sc5Hf3N8", "space_group": "R-3m", "share_of_atoms": 0.4, "formation_energy_eV_per_atom": -2.153, "structure_is_from": "Alexandria"}], "energy_above_that_mixture_meV_per_atom": -4}, "structure": {"cell": {"a": 6.368, "b": 8.995, "c": 3.183}, "sites": [["Sc", "2a", 0, 0, 0], ["Sc", "4f", 0.25, 0.25, 0.5], ["Hf", "2b", 0.5, 0, 0], ["N", "4h", 0.2542, 0, 0.5], ["N", "4i", 0, 0.2527, 0]], "relaxed_in": "r²SCAN", "before_relaxation": {"source": "a calculated one from the Alexandria database", "space_group": "Cmmm", "cell": {"a": 6.396, "b": 9.024, "c": 3.196}, "sites": [["Sc", "2a", 0, 0, 0], ["Sc", "4f", 0.25, 0.25, 0.5], ["Hf", "2b", 0.5, 0, 0], ["N", "4h", 0.2546, 0, 0.5], ["N", "4i", 0, 0.2528, 0]]}}, "notes_on_the_results": {"notes": ["The relaxed crystal is itself among the listed phases, one from Alexandria.", "No lower state came from starting with parallel spins."]}, "run_times": {"relaxation_and_ground_state": ["The learned potential PET-MAD, first guess at the structure, which DFT may not use (8 atoms): 12 s on 4 vCPUs (Intel Xeon).", "r²SCAN single point, 5 runs (8 atoms): from 5 s (96 k-points, spin-polarised) to 14 s (336 k-points, spin-polarised, light settings) on 4 vCPUs, summing to 45 s.", "r²SCAN relaxation, 2 runs (8 atoms, 4 steps): 6 s (432 k-points) and 10 s (960 k-points) on 16 vCPUs (AMD EPYC).", "r²SCAN single point with band energies (8 atoms, 432 k-points, bands at 406 k-points): 8 s on 16 vCPUs (AMD EPYC).", "r²SCAN single point with density of states (8 atoms, 250 k-points, 2,000-point k-mesh for the density of states): 5 s on 16 vCPUs (AMD EPYC).", "r²SCAN+SOC single point with density of states (8 atoms, 250 k-points, 2,000-point k-mesh for the density of states): 18 s on 16 vCPUs (AMD EPYC).", "Together these used 16 vCPU-minutes."]}}